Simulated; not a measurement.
{"formula": "Ag3Cu2Se4", "space_group": "P-1", "property": "electric field gradients and quadrupole couplings", "method": {"name": "r²SCAN", "program": "dft", "known_error": "In our tests on 74 crystals, 83 quadrupole couplings of various elements lay typically 10% from the measured ones, and within 25% four times in five, though small ones can be far off."}, "notes": ["The gradients are for atoms at rest. Vzz is the tensor's principal value of largest size. A coupling is the size of eQVzz/h, for the isotope's tabulated quadrupole moment Q (Stone, IAEA, INDC(NDS)-0833, 2021). A site's number counts its element's sites in the structure's order."], "caution": "Some of these results are doubtful; see the notes after them.", "values": {"sites": {"Ag1": {"Vzz_1e21_V_per_m2": 5.44, "asymmetry": 0.84}, "Ag2": {"Vzz_1e21_V_per_m2": -7.5, "asymmetry": 0.38}, "Cu": {"Vzz_1e21_V_per_m2": 3.37, "asymmetry": 0.09, "Vzz_axis": "towards a neighbouring Se", "isotope": "63Cu", "quadrupole_coupling_size_MHz": 17.9, "highest_NQR_line_MHz": 8.98}, "Se1": {"Vzz_1e21_V_per_m2": 14.2, "asymmetry": 0.56}, "Se2": {"Vzz_1e21_V_per_m2": 15.8, "asymmetry": 0.18}}}, "structure": {"cell": {"a": 4.162, "b": 7.133, "c": 7.335, "alpha": 65.82, "beta": 82.84, "gamma": 84.15}, "sites": [["Ag", "1a", 0, 0, 0], ["Ag", "2i", 0.1035, 0.553, 0.6509], ["Cu", "2i", 0.2334, 0.9702, 0.3751], ["Se", "2i", 0.3469, 0.7053, 0.2459], ["Se", "2i", 0.2746, 0.8413, 0.7416]], "relaxed_in": "r²SCAN", "starting_structure": "a calculated one from the Alexandria database"}, "ground_state": {"method": "r²SCAN", "program": "dft", "energy_above_hull_meV_per_atom": 84, "magnetic_order": "none"}, "notes_on_the_results": {"notes": ["By Löwdin's projections, Cu's d orbitals hold 9.70 electrons, and dxy + dx²−y² − (dxz + dyz)/2 − dz² is +0.05, with z along the axis of Vzz. These counts move charge from anions to cations, so they compare only between sites with like neighbours, and to about 0.03 electron. A positive imbalance makes Vzz more positive, but uneven p orbitals, which aren't counted, often outweigh it.", "At Ag1, Ag2, Se1 and Se2, a coarser mesh of k-points may change the gradient by up to a quarter, or by 0.04 × 10²¹ V/m² where it is small.", "Where the asymmetry is near 1, Vzz's sign and axis say little.", "The remaining notes are on the crystal's structure and ground state.", "The crystal's relaxation moved far from the starting structure."]}, "run_times": {"this_property": ["r²SCAN single point with electric field gradients, 2 runs (9 atoms): 68 s (960 k-points) and 2.2 min (2,112 k-points) on 16 vCPUs (Intel Xeon).", "r²SCAN single point (9 atoms, 490 k-points): 52 s on 16 vCPUs (Intel Xeon).", "Together these used 67 vCPU-minutes."]}}